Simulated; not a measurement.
{"formula": "RbInUCl6", "space_group": "P-31c", "property": "band gap", "method": {"name": "HSE06, without phonons or spin–orbit coupling", "program": "dft", "known_error": "We have no test on such magnets, and in our tests on four magnetic dioxides of actinides HSE06 missed the measured gap by 0.3 eV on average."}, "notes": ["The least direct gap is taken within one spin.", "HSE06's band edges were sought on its k-mesh, at points where the ground state's bands lie at or near their edges, and where its own levels pointed to a narrower gap. So a place that symmetry doesn't fix is usually taken from those bands, and is only rough.", "Spin–orbit coupling, which is left out, splits a partly filled f shell, and may change this gap markedly.", "Coordinates of k are in the reciprocal axes of the conventional cell.", "The remaining notes are on the crystal's structure and ground state.", "The ground state's moments on uranium are the spins alone, without the orbital moments that spin–orbit coupling brings. The real moments on uranium, and their order, may be quite different, or they may vanish.", "r²SCAN+U can choose the wrong magnetic order, or give one to a crystal that really has none."], "caution": "The crystal's structure or ground state is in some doubt; see the notes after the results.", "values": {"band_gap_eV": 2.95, "gap_type": "indirect, but nearly direct", "valence_top_at": "Γ", "conduction_bottom_at": "near k = (0.33, 0.33, 0.06)", "least_direct_gap_eV": 2.96, "least_direct_gap_at": "Γ", "band_gap_with_spin_orbit_eV": null, "sizes_of_the_largest_moments_within_atomic_spheres_μB": {"U": 1.88}}, "structure": {"cell": {"a": 7.784, "c": 12.698}, "sites": [["Rb", "2b", 0, 0, 0], ["In", "2c", "1/3", "2/3", 0.25], ["U", "2d", "2/3", "1/3", 0.25], ["Cl", "12i", 0.0505, 0.3924, 0.6313]], "relaxed_in": "r²SCAN+U (U = 1 eV on uranium)", "starting_structure": "a calculated one from the Alexandria database"}, "ground_state": {"method": "r²SCAN+U", "program": "dft", "energy_above_hull_meV_per_atom": 73, "band_gap_eV": 1.69, "band_gap_with_spin_orbit_eV": 1.44, "magnetic_order": "ferromagnetic", "kind_of_order_is_decided_in_this_method": false}, "notes_on_the_results": {"notes": ["Both edges belong to the majority spin.", "HSE06 with spin–orbit coupling isn't set up here for magnets. The change that the coupling makes in r²SCAN+U would leave a gap of 2.70 eV, but what it does to this partly filled shell there needn't hold in HSE06.", "The remaining notes are on the crystal's structure and ground state.", "The magnetic order is undecided, since the lowest states are too close to rank with confidence. The spins lie 7.8 Å or more apart and hardly couple, so they would be paramagnetic at all but the lowest temperatures."]}, "run_times": {"this_property": ["HSE06 single point with band energies (18 atoms, 12 k-points, bands at 3 k-points, spin-polarised): 6.1 min on 16 vCPUs (Intel Xeon).", "HSE06 single point with band energies (18 atoms, 12 k-points, bands at 3 k-points, spin-polarised): 4.0 min on 32 vCPUs (Intel Xeon).", "PBEsol+U single point, 2 runs (18 atoms, 2×2×2 k-mesh, spin-polarised): 16 to 21 s each on 4 vCPUs.", "PBEsol+U search for the lowest filling of the orbitals (18 atoms, 2×2×2 k-mesh, spin-polarised, light settings): 47 s on 4 vCPUs (AMD EPYC).", "Together these used 3.8 vCPU-hours."]}}